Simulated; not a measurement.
{"formula": "La2CoFeO6", "space_group": "R-3", "property": "dielectric response", "method": {"name": "r²SCAN+U (U = 2.3 eV on Co and 2.5 eV on Fe) finite displacements for the vibrations and the Born charges, by forces and Berry phases, and HSE06 perturbation theory for the electronic permittivity, at 0 K, in its magnetic order and averaged over that order's domains", "program": "dft", "known_error": "In our tests of this method on magnetic insulators in which HSE06 gave a value, most of them with a U, the electronic permittivity was typically 5% from the measured one (12 crystals, whose mean errors reached 10%), and the static one typically 7% (15, many measured at room temperature, whose mean errors reached 21%)."}, "notes": ["Perturbation theory here doesn't take r²SCAN with spin, so the electronic permittivity is HSE06's, on the same structure.", "The indices and the reflectance, at normal incidence, hold well below the gap and above the vibrations, and the polarisability is by Clausius and Mossotti's relation. A single permittivity is a mean over directions, and the single index and the reflectance follow from the mean electronic permittivity. The principal indices are listed lowest first, and the birefringence is their spread.", "Tensors have x along a and y in the plane of a and b, and a Born tensor is that of the atom at its site's listed position, with a row for each direction of the field.", "The listed frequencies are harmonic, at Γ and transverse, with each degenerate set given once. Stability away from Γ wasn't calculated.", "The remaining notes are on the crystal's structure and ground state.", "In our tests on oxides, the gap in r²SCAN with a U missed measured ones by 0.5 eV on average, and was about as often too wide as too narrow.", "r²SCAN+U can choose the wrong magnetic order, or give one to a crystal that really has none."], "values": {"static_permittivity": 27.1, "electronic_permittivity": 5.73, "ionic_permittivity": 21.3, "refractive_index": 2.39, "principal_refractive_indices": [2.358, 2.41, 2.41], "birefringence": 0.052, "reflectance_below_the_gap": 0.169, "electronic_polarisability_Å3_per_formula_unit": 16.9, "static_permittivity_tensor": [[24.4, 0, 0], [0, 24.4, 0], [0, 0, 32.4]], "electronic_permittivity_tensor": [[5.81, 0, 0], [0, 5.81, 0], [0, 0, 5.56]], "born_charges_e": [{"site": "La", "mean": 4.32, "tensor": [[4.47, 0.03, 0], [-0.03, 4.47, 0], [0, 0, 4.04]]}, {"site": "Co", "mean": 2.75, "tensor": [[2.82, 0.17, 0], [-0.17, 2.82, 0], [0, 0, 2.6]]}, {"site": "Fe", "mean": 4.41, "tensor": [[4.5, -0.12, 0], [0.12, 4.5, 0], [0, 0, 4.21]]}, {"site": "O", "mean": -2.63, "tensor": [[-2.84, -0.35, 0.58], [-0.32, -2.58, 0.34], [0.57, 0.38, -2.48]]}], "infrared_active_frequencies_cm-1": [130, 166, 265, 291, 309, 375, 398, 404, 547, 571], "permittivity_that_each_adds": [6.67, 6.5, 0.46, 1.44, 2.68, 0.23, 0.0, 1.99, 0.6, 0.76], "other_optical_frequencies_cm-1": [54, 122, 165, 267, 374, 424, 511, 676], "highest_polar_longitudinal_frequency_cm-1": 689}, "structure": {"cell": {"a": 5.506, "c": 13.234}, "sites": [["La", "6c", 0, 0, 0.2491], ["Co", "3a", 0, 0, 0], ["Fe", "3b", 0, 0, 0.5], ["O", "18f", 0.0061, 0.4447, 0.7491]], "relaxed_in": "r²SCAN+U (U = 2.3 eV on Co and 2.5 eV on Fe)", "starting_structure": "a calculated one from the Open Quantum Materials Database"}, "ground_state": {"method": "r²SCAN+U", "program": "dft", "energy_above_hull_meV_per_atom": 0, "magnetic_order": "ferromagnetic"}, "notes_on_the_results": {"notes": ["Of the 21.3 that the ions add to the mean permittivity, 6.67 comes from the vibration at 130 cm⁻¹ (kinetic energy 42% La, 36% O and 15% Co), 6.50 from that at 166 cm⁻¹ (40% La, 31% O, 17% Co and 12% Fe) and 2.68 from that at 309 cm⁻¹ (57% Fe, 31% O and 12% Co). The polar vibrations' mean frequency, weighted by what each adds and taken over inverse squares, is 175 cm⁻¹.", "The lowest optical vibration's kinetic energy is 84% O and 16% La, and the highest one's 100% O.", "The structure's symmetry forbids piezoelectricity.", "For comparison, the crystal was relaxed again and calculated wholly in PBEsol, with a U of 3.32 eV on Co and 3.5 eV on Fe. Its volume there is 2.4% smaller. Its gap on the k-mesh is then 1.54 eV. That gives a mean electronic permittivity of 7.79 and a static one of 30.3, with the lowest vibration at 45 cm⁻¹. That relaxation, and any run in PBEsol with phonons or Berry phases, count in this record's times, but not in its values."]}, "run_times": {"this_property": ["r²SCAN+U finite-difference Γ-point phonons with their ground state (10 atoms, 5×5×5 k-mesh, spin-polarised): 4.5 min on 16 vCPUs (AMD EPYC).", "r²SCAN+U single point with Berry-phase polarisation, 31 runs (10 atoms, 6×6×6 k-mesh, spin-polarised): 13 to 35 s each on 16 vCPUs, summing to 13 min.", "HSE06 single point (10 atoms, 48 k-points, spin-polarised): 5.7 min on 16 vCPUs (AMD EPYC).", "HSE06 DFPT permittivity and Born charges with their ground state (10 atoms, 48 k-points, further k-points of its own for the field's response, spin-polarised): 8.7 min on 16 vCPUs (AMD EPYC).", "PBEsol+U single point (10 atoms, 80 k-points, spin-polarised): 11 s on 4 vCPUs (AMD EPYC).", "PBEsol+U relaxation, 2 runs (10 atoms, spin-polarised): 12 s (80 k-points, 7 steps) and 17 s (7×7×7 k-mesh, 2 steps) on 16 vCPUs (AMD EPYC).", "PBEsol+U single point with band energies, 2 runs (10 atoms, 7×7×7 k-mesh, spin-polarised): 17 s (bands at 87 k-points) and 23 s (bands at 264 k-points) on 16 vCPUs (AMD EPYC).", "PBEsol+U DFPT Γ-point phonons, permittivity and Born charges with their ground state (10 atoms, 5×5×5 k-mesh, further k-points of its own for the field's response, spin-polarised): 97 s on 16 vCPUs (AMD EPYC).", "Together these used 9.4 vCPU-hours."]}}